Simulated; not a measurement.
{"formula": "BaAl(BO3)F2", "space_group": "P6_3/m", "property": "elastic stiffness", "method": {"name": "r²SCAN, from the stresses under strains of about 1% with the atoms relaxed, at 0 K", "program": "dft", "known_error": "In our tests of r²SCAN on semiconductors and insulators without moments, the bulk modulus was typically 6% from the measured one (167 crystals), and the shear modulus 4%, mostly too high (57)."}, "notes": ["The constants are the independent ones, in Voigt's notation, with x along a and y in the plane of a and b.", "The first three moduli are a polycrystal's, as Hill's means of Reuss's and Voigt's bounds, and they give the sound speeds and the Debye temperature. The hydrostatic bulk modulus is a single crystal's, in the limit of zero pressure. The minimum conductivity is Cahill's estimate of what vibrations alone would carry in the same solid fully disordered, at high temperature, and isn't the crystal's.", "An elastically stable crystal can still have unstable vibrations.", "The remaining notes are on the crystal's structure and ground state.", "The gap in r²SCAN is typically 20 to 30% too narrow, by our tests."], "structure": {"cell": {"a": 4.887, "c": 9.372}, "sites": [["Ba", "2b", 0, 0, 0], ["Al", "2c", "1/3", "2/3", 0.25], ["B", "2d", "2/3", "1/3", 0.25], ["O", "6h", 0.3829, 0.0555, 0.25], ["F", "4f", "1/3", "2/3", 0.0538]], "relaxed_in": "r²SCAN", "starting_structure": "a calculated one from the Materials Project"}, "values": {"bulk_modulus_GPa": 78.9, "shear_modulus_GPa": 44.1, "young_modulus_GPa": 111, "poisson_ratio": 0.26, "elastically_stable": true, "elastic_constants_GPa": {"C11": 166, "C12": 77.7, "C13": 40.9, "C33": 98.2, "C44": 44.1}, "density_g_per_cm3": 4.47, "hydrostatic_bulk_modulus_GPa": 74.5, "bulk_modulus_bounds_GPa": [74.5, 83.3], "shear_modulus_bounds_GPa": [43.6, 44.6], "universal_anisotropy_index": 0.23, "bulk_over_shear_modulus": 1.79, "young_moduli_along_x_y_z_GPa": [124, 124, 84.5], "linear_compressibilities_along_x_y_z_per_TPa": [2.78, 2.78, 7.87], "longitudinal_sound_speed_km_per_s": 5.55, "transverse_sound_speed_km_per_s": 3.14, "mean_sound_speed_km_per_s": 3.49, "debye_temperature_K": 452, "minimum_lattice_thermal_conductivity_W_per_m_K": 1.2}, "ground_state": {"method": "r²SCAN", "program": "dft", "energy_above_hull_meV_per_atom": 0, "magnetic_order": "none"}, "run_times": {"this_property": ["r²SCAN relaxation in a fixed cell for the elastic constants, 5 runs (16 atoms, 108 k-points): from 10 s (4 steps) to 21 s (5 steps) on 16 vCPUs (AMD EPYC), summing to 72 s."]}}